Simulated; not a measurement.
{"formula": "WNi2Rh6", "space_group": "C2/m", "property": "magnetic moments under pressure", "method": {"name": "r²SCAN, from cells of slightly less and more volume with the shape and atoms relaxed, at 0 K", "program": "dft", "known_error": "In our tests of r²SCAN on three strongly magnetic metals, the net moment's fall with pressure was within 12% of the measured one in two of them, but three times too small in YFe₂, and in 29 crystals whose d ln m/d ln V was 1 or more, another meta-GGA found no magnetic order in half, and typically differed by a factor of two in the rest."}, "notes": ["The values leave out spin–orbit coupling."], "caution": "The crystal's structure or ground state is in some doubt; see the notes after the results.", "structure": {"cell": {"a": 8.348, "b": 3.774, "c": 7.936, "beta": 107.37}, "sites": [["W", "2a", 0, 0, 0], ["Ni", "4i", 0.3337, 0, 0.7795], ["Rh", "4i", 0.0047, 0, 0.3277], ["Rh", "4i", 0.336, 0, 0.1123], ["Rh", "4i", 0.335, 0, 0.448]], "relaxed_in": "r²SCAN", "starting_structure": "a calculated one from the Alexandria database"}, "values": {"log_moment_slope_with_log_volume": 10.3, "hydrostatic_bulk_modulus_GPa": 268}, "ground_state": {"method": "r²SCAN", "program": "dft", "energy_above_hull_meV_per_atom": 49, "magnetic_order": "ferromagnetic", "kind_of_order_is_decided_in_this_method": false}, "notes_on_the_results": {"notes": ["With 2% less and more volume (steps of 0.02 in ln V), and the shape and atoms relaxed, in the same magnetic order, the pressure changes by +5.66 and −5.08 GPa, which is a bulk modulus of 268 GPa. Each 1% of volume changes a by 0.32%, b by 0.35% and c by 0.32%, and the angles too.", "The integral of the spin density's size, which is 0.19 μB per atom, changes by −20.60% when squeezed and by +20.65% when stretched, so d ln m/d ln V is 10.31. The net moment changes by −0.271 and +0.273 μB per formula unit.", "The remaining notes are on the crystal's structure and ground state.", "The magnetic order is undecided, since the lowest states are too close to rank with confidence. DFT often gives a metal weak moments that the real one lacks, so this one's may not be real."]}, "run_times": {"this_property": ["r²SCAN relaxation in a fixed cell, 7 runs (9 atoms, 768 k-points, spin-polarised): from 47 s (1 step) to 3.1 min (4 steps) on 16 vCPUs (Intel Xeon), summing to 11 min."]}}